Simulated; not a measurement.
{"formula": "BaLaAuSi3", "space_group": "Fmmm", "property": "Bader charges", "method": {"name": "r²SCAN, with Bader's analysis of the density", "program": "our DFT code", "known_error": "In our tests on over 100 crystals, our DFT code's and VASP's mean charges of an element differed by 0.01 e in the median, and by about 0.3 e at most, in perchlorates, where our DFT code's match a calculation with all the electrons."}, "notes": ["Sites are numbered by element in the order of the structure's list, and are given only where an element's atoms differ by 0.05 e or more.", "A Bader charge is not an oxidation state: in a salt it's usually smaller, and in an alloy it also counts how the atoms share the space.", "Our own script averages the atoms' charges, and gives any maximum of the density on a bond between two like atoms of a non-metal or metalloid to those atoms.", "Electrons between the atoms, as in an electride, count as an atom's unless the density has a maximum there.", "The values leave out spin–orbit coupling."], "values": {"mean_charges_e": {"Ba": 1.23, "La": 1.48, "Au": -1.18, "Si": -0.51}, "charges_of_unlike_sites_e": {"Si1": -0.57, "Si2": -0.48}, "mean_basin_volumes_Å3": {"Ba": 25.4, "La": 24.3, "Au": 28.2, "Si": 22.3}}, "structure": {"cell": {"a": 8.388, "b": 9.402, "c": 14.698}, "sites": [["Ba", "8f", 0.25, 0.25, 0.25], ["La", "8h", 0, 0.2393, 0], ["Au", "8i", 0, 0, 0.336], ["Si", "8i", 0, 0, 0.1598], ["Si", "16n", 0.2456, 0, 0.0794]], "relaxed_in": "r²SCAN", "starting_structure": "a calculated one from the Open Quantum Materials Database"}, "ground_state": {"method": "r²SCAN", "program": "our DFT code", "energy_above_hull_meV_per_atom": 32, "magnetic_order": "none"}, "run_times": {"this_property": ["Our DFT code, r²SCAN single point with Bader charges (12 atoms, 360 k-points): 18 s on 16 vCPUs (AMD EPYC)."]}}